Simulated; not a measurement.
{"material": "amorphous Zn₅₄Ga₂₉Al₁₇ oxide", "family": "amorphous oxide semiconductors", "design": {"base": "Zn", "second": "Al", "second_percent": 17, "third": "Ga", "third_percent": 29, "fourth": null, "fourth_percent": 0}, "nominal_atomic_percent": {"Al": 7.62, "Ga": 13.0, "O": 55.16, "Zn": 24.22}, "method": "One cell of this glass, which learned potentials quenched from the melt and DFT then relaxed. One cell's values scatter about the glass's. Springs kept the hot anions from pairing. So fast a quench leaves more disorder than a real glass has, and the composition may really crystallise or unmix. VASP then calculated the cells in r²SCAN+rVV10 at one k-point, without spin. A cell counts as relaxed if no force is over 0.15 eV/Å. A learned potential proposes how the ions follow a strain or a field, and directions in which it slides are pinned. That can leave one cell's modulus a fifth too high. The moduli are Voigt's averages, an upper bound. Neighbours are counted within 1.32 times the cation's usual distance to its three nearest anions, and their means are over the cations. The mean bond length averages each kind of bond's median. The formation energy is from the elements' crystals and molecules, whose runs had their own cutoff and k-meshes, with no correction. The electrons' responses are plain r²SCAN's. The spectrum is of independent electrons on a finer mesh, with the empty bands raised by HSE06's shift. Tauc's line is fitted where α is 30,000 to 200,000 per cm, and no gap is given where it ends well below the cells' lowest transitions. The index is at 633 nm, from ε∞ in a finite field, with that spectrum's dispersion.", "check_against_measurements": {"summary": "Against measurements on dense films and bulk glasses of oxides and oxynitrides, this method's mean error, and its root-mean-square error in a change, were: density 1% low and 5% (45 cases); Young's modulus 18% low and 21% (29 cases); index 1% high and 3% (34 cases); dielectric constant κ 3% low and 37% (76 cases); Tauc gap 13% low and 23% (31 cases, and 1 with no value). Over amorphous materials of all sorts, they were 1% high and 2% for 50 bond lengths, and 1% high and 13% for 53 coordination numbers. No formation energy or thermal conductivity was compared.", "properties": {"density": {"bar": "met", "least_change_taken_as_resolved": "12%"}, "Young's modulus": {"bar": "missed, with an error in a change of 21% (23% among films), against a bar of 11% and 64% for predicting no change", "least_change_taken_as_resolved": "26%"}, "refractive index": {"bar": "missed, with an error in a change of 4.1% among films, against a bar of 3.5% and 19% for predicting no change", "least_change_taken_as_resolved": "7%"}, "dielectric constant κ": {"bar": "missed, with an error in a change of 37% (45% among films), against a bar of 15% and 90% for predicting no change", "least_change_taken_as_resolved": "57%"}, "mean bond length": {"bar": "missed, with an error in a change of 2.7% among films, against a bar of 2% and 22% for predicting no change", "least_change_taken_as_resolved": "4%"}, "mean coordination number": {"bar": "missed, with an error in a change of 13% (15% among films), against a bar of 10% and 69% for predicting no change", "least_change_taken_as_resolved": "17%"}}}, "atoms_in_the_cell": {"Al": 7, "Ga": 13, "O": 54, "Zn": 24}, "density_g_per_cm3": 5.018, "youngs_modulus_gpa": 99.04, "mean_coordination": 4.318, "mean_bond_length_angstrom": 1.923, "formation_energy_ev_per_atom": -2.001, "bulk_modulus_gpa": 110.142, "shear_modulus_gpa": 36.678, "failures": [], "structure_from_the_learned_potential": {"cubic_cell_side_angstrom": 10.598, "positions_angstrom": {"Al": [[0.435, 9.117, 7.435], [3.118, 5.374, 1.004], [10.523, 4.812, 0.587], [0.13, 2.765, 8.806], [9.343, 7.477, 9.786], [2.524, 0.17, 5.79], [9.652, 3.941, 6.237]], "Ga": [[1.115, 5.633, 3.285], [4.114, 5.869, 7.119], [2.354, 7.806, 5.147], [7.44, 0.833, 3.644], [5.726, 6.511, 2.123], [5.142, 9.704, 7.435], [5.119, 9.129, 4.389], [5.747, 3.435, 2.688], [8.693, 6.526, 2.348], [5.125, 3.188, 10.329], [7.858, 9.508, 6.452], [0.914, 0.877, 0.634], [9.128, 9.658, 1.529]], "O": [[3.053, 10.001, 2.072], [4.241, 2.382, 2.171], [8.112, 8.3, 2.245], [4.348, 5.239, 2.31], [5.985, 6.939, 0.317], [5.589, 6.547, 7.919], [9.961, 6.022, 3.625], [0.119, 7.911, 8.752], [7.364, 2.663, 3.507], [0.964, 10.5, 4.861], [2.418, 0.669, 10.286], [1.435, 5.06, 1.535], [8.267, 6.465, 8.892], [5.187, 3.738, 4.459], [3.184, 7.058, 0.555], [5.982, 8.91, 5.961], [7.161, 5.629, 2.769], [5.625, 0.295, 3.859], [9.662, 6.404, 0.667], [9.419, 2.926, 7.661], [7.746, 1.55, 9.717], [1.768, 10.245, 7.352], [5.022, 7.998, 2.966], [3.615, 4.248, 10.37], [10.379, 1.429, 9.896], [5.576, 10.177, 0.644], [2.77, 6.216, 8.377], [6.488, 2.335, 6.476], [2.885, 1.799, 5.008], [8.654, 9.085, 10.333], [1.653, 2.625, 7.889], [3.344, 9.344, 4.984], [9.59, 10.175, 7.313], [1.932, 7.272, 3.44], [2.048, 4.277, 4.134], [9.535, 3.645, 1.448], [0.87, 7.83, 6.215], [6.427, 3.384, 0.987], [8.333, 0.656, 2.014], [0.37, 5.095, 6.436], [8.211, 4.939, 6.026], [0.311, 9.873, 1.451], [4.132, 0.554, 6.806], [8.306, 0.044, 5.02], [4.24, 9.103, 8.913], [4.676, 1.753, 9.239], [3.693, 6.566, 5.484], [6.199, 3.949, 8.935], [6.886, 10.087, 8.029], [0.47, 4.325, 9.601], [3.685, 4.076, 6.98], [10.059, 2.725, 4.987], [1.01, 1.77, 2.301], [8.48, 7.801, 6.174]], "Zn": [[6.775, 8.679, 0.625], [1.378, 10.391, 3.045], [3.151, 8.107, 2.151], [9.837, 6.694, 5.474], [7.036, 3.737, 5.165], [8.959, 0.142, 9.096], [2.483, 4.229, 8.805], [8.149, 2.383, 0.841], [3.651, 9.898, 0.016], [6.15, 0.489, 9.628], [7.432, 6.5, 7.1], [5.003, 2.842, 7.603], [2.023, 3.395, 5.995], [6.649, 5.698, 9.543], [10.018, 0.801, 5.562], [10.028, 2.797, 3.082], [3.863, 5.096, 4.267], [4.651, 0.528, 2.116], [0.912, 6.357, 7.817], [4.906, 1.764, 5.258], [2.76, 0.995, 8.444], [7.561, 2.71, 8.137], [2.591, 2.534, 3.166], [4.168, 7.286, 9.497]]}}, "structure_relaxed_by_dft": {"cubic_cell_side_angstrom": 10.53, "positions_angstrom": {"Al": [[0.482, 9.084, 7.4], [3.044, 5.589, 0.876], [10.44, 4.818, 0.576], [0.1, 2.742, 8.814], [9.281, 7.426, 9.719], [2.544, 0.2, 5.783], [9.639, 3.957, 6.292]], "Ga": [[1.13, 5.629, 3.243], [4.112, 5.704, 6.954], [2.424, 7.742, 5.148], [7.439, 0.89, 3.623], [5.637, 6.58, 2.042], [5.123, 9.667, 7.283], [5.11, 9.217, 4.275], [6.492, 3.758, 2.742], [8.665, 6.479, 2.341], [4.835, 3.057, 0.11], [7.851, 9.483, 6.384], [0.845, 0.754, 0.717], [8.979, 9.535, 1.581]], "O": [[2.975, 10.027, 2.29], [3.996, 2.391, 1.72], [7.936, 8.179, 2.266], [4.191, 5.441, 2.215], [5.947, 6.839, 0.217], [5.61, 6.347, 7.771], [9.882, 5.941, 3.626], [0.132, 7.898, 8.73], [7.798, 2.737, 3.686], [0.945, 10.4, 4.971], [2.211, 0.244, 10.219], [1.411, 5.198, 1.451], [8.227, 6.375, 8.845], [5.353, 3.691, 4.225], [3.142, 7.309, 0.432], [6.029, 8.924, 5.812], [7.063, 5.574, 2.689], [5.605, 0.462, 3.739], [9.581, 6.4, 0.667], [9.302, 2.926, 7.685], [7.615, 1.431, 9.657], [1.824, 10.187, 7.351], [5.0, 8.056, 2.891], [3.591, 4.414, 10.247], [10.225, 1.476, 9.972], [5.369, 9.979, 0.571], [2.823, 6.127, 8.25], [6.374, 2.287, 6.513], [2.869, 1.766, 4.848], [8.556, 8.998, 10.282], [1.604, 2.56, 7.884], [3.402, 9.293, 5.06], [9.573, 10.15, 7.295], [1.844, 7.309, 3.45], [2.053, 4.235, 4.01], [9.432, 3.707, 1.475], [0.94, 7.782, 6.222], [6.471, 3.181, 1.054], [8.201, 0.632, 1.956], [0.417, 5.105, 6.45], [8.214, 4.943, 5.992], [0.233, 9.7, 1.579], [4.141, 0.647, 6.753], [8.325, 0.109, 4.988], [4.239, 8.935, 8.69], [4.445, 1.709, 9.334], [3.743, 6.451, 5.331], [6.03, 3.772, 9.043], [6.86, 9.995, 7.975], [0.452, 4.329, 9.531], [3.65, 3.924, 6.779], [10.281, 2.772, 5.117], [0.862, 1.739, 2.331], [8.516, 7.786, 6.151]], "Zn": [[6.684, 8.62, 0.434], [1.274, 10.325, 3.157], [3.078, 8.147, 2.213], [9.875, 6.676, 5.465], [6.967, 3.697, 5.391], [8.83, 0.088, 9.031], [2.484, 4.157, 8.69], [8.266, 2.295, 0.713], [3.48, 9.425, 10.464], [5.962, 0.47, 9.562], [7.427, 6.506, 7.04], [4.858, 2.716, 7.697], [1.884, 3.293, 5.84], [6.647, 5.486, 9.452], [10.002, 0.878, 5.662], [9.893, 2.814, 3.168], [3.894, 4.952, 4.095], [4.535, 0.586, 1.954], [0.956, 6.353, 7.828], [4.844, 1.833, 5.161], [2.707, 0.948, 8.522], [7.443, 2.694, 8.187], [2.55, 2.51, 2.975], [4.325, 7.117, 9.286]]}}, "run_times": ["melt and quench on the learned potential PET-MAD-S 1.6 (with VASP's single points, to correct its pressure), 6 runs (96 to 98 atoms): 3,051 to 4,290 s each on 16 vCPUs (AMD EPYC, Intel Xeon).", "r²SCAN+rVV10 relaxation in VASP, 6 runs (96 to 98 atoms): 609 to 1,692 s each on 16 vCPUs (AMD EPYC, Intel Xeon).", "r²SCAN response to a field in VASP, 4 runs (96 to 98 atoms): 1,439 to 2,882 s each on 16 vCPUs (AMD EPYC, Intel Xeon).", "r²SCAN+rVV10 force constants in VASP, 4 runs (96 to 98 atoms): 962 to 1,562 s each on 16 vCPUs (AMD EPYC, Intel Xeon).", "r²SCAN+rVV10 elastic constants in VASP, 6 runs (96 to 98 atoms): 1,665 to 3,468 s each on 16 vCPUs (AMD EPYC, Intel Xeon).", "HSE06 levels in VASP, 4 runs (96 to 98 atoms): 188 to 439 s each on 16 vCPUs (AMD EPYC, Intel Xeon).", "r²SCAN optical spectrum in VASP, 4 runs (96 to 98 atoms): 977 to 1,923 s each on 16 vCPUs (AMD EPYC, Intel Xeon)."]}